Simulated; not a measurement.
{"formula": "Fe5B2P", "space_group": "I4/mcm", "property": "phonon spectrum", "method": {"name": "harmonic phonons by finite displacements in r²SCAN", "program": "The DFT code for the forces and phonopy 4.13 for the interpolation, with our own scripts for the force constants and sums", "known_error": "In our tests on crystals that r²SCAN makes magnetic metals, the highest optical frequency at Γ, without any longitudinal shift, was typically 4% from the measured one and at worst 19% (12 crystals), but it gave a stable ferromagnet (hcp Co) a large imaginary mode in two programs."}, "notes": ["The force constants are from frozen waves at 4 distinct wavevectors, on a superlattice that is at least 10 Å across.", "The electrons are smeared by 0.15 eV, which weakens any anomaly that comes from the Fermi surface.", "The sums over the modes are given whether or not the crystal survives to each temperature, and leave out anharmonicity, thermal expansion, the electrons' part and the spins' part.", "The k-points can move a metal's low modes far: in our tests a denser mesh raised one by half in one metal, and made a large imaginary one real in another.", "An instability that the Fermi surface causes between the calculated wavevectors could be missed, as could a weak one to a uniform strain.", "The Debye temperature is that of a Debye spectrum with the same mean frequency, and can lie far from the usual one, which rests on the sound waves.", "The dispersion's lines are in the reciprocal axes of the conventional cell, and run from Γ up to the wave that doubles the primitive cell. A point with * is interpolated, which is least sure for the lowest branches, and can make a real mode imaginary.", "Wavevectors q are in the reciprocal axes of the conventional cell.", "The remaining notes are on the crystal's structure and ground state.", "r²SCAN can give a metal moments that are too large, or that the real one lacks, and can choose the wrong order."], "structure": {"cell": {"a": 5.491, "c": 10.279}, "sites": [["Fe", "4c", 0, 0, 0], ["Fe", "16l", 0.1705, 0.6705, 0.1389], ["B", "8h", 0.3837, 0.8837, 0], ["P", "4a", 0, 0, 0.25]], "relaxed_in": "r²SCAN", "starting_structure": "a measured one from the Crystallography Open Database"}, "values": {"has_imaginary_modes": false, "highest_frequency_cm-1": 693, "optical_frequencies_at_gamma_cm-1": [167, 169, 169, 173, 173, 184, 187, 194, 199, 203, 204, 205, 205, 208, 220, 228, 228, 235, 235, 237, 259, 259, 277, 284, 284, 297, 301, 336, 341, 359, 359, 374, 374, 492, 492, 509, 518, 518, 535, 560, 565, 592, 592, 686, 687], "frequencies_at_zone_boundary_cm-1": {"q = (1/2, 0, 1/2)": [108, 108, 134, 134, 167, 167, 180, 180, 185, 185, 187, 187, 202, 202, 206, 206, 221, 221, 227, 227, 243, 243, 253, 253, 265, 265, 282, 282, 301, 301, 340, 340, 366, 366, 367, 367, 487, 487, 507, 507, 527, 527, 574, 574, 579, 579, 692, 692], "q = (0, 0, 1)": [115, 115, 145, 147, 151, 151, 173, 173, 176, 176, 192, 197, 198, 200, 216, 217, 217, 224, 226, 226, 230, 246, 247, 251, 260, 267, 267, 273, 303, 303, 343, 354, 368, 368, 371, 371, 482, 494, 494, 522, 522, 534, 560, 565, 585, 585, 689, 692], "q = (1/2, 1/2, 0)": [128, 134, 146, 147, 156, 169, 171, 175, 186, 186, 186, 191, 197, 197, 199, 204, 220, 229, 232, 237, 248, 253, 253, 263, 270, 274, 275, 286, 299, 310, 338, 339, 352, 366, 368, 373, 477, 484, 515, 516, 518, 523, 563, 573, 580, 586, 691, 692]}, "dispersion_cm-1": {"(ζ, 0, 0)": {"ζ = 0": [0, 0, 0, 167, 169, 169, 173, 173, 184, 187, 194, 199, 203, 204, 205, 205, 208, 220, 228, 228, 235, 235, 237, 259, 259, 277, 284, 284, 297, 301, 336, 341, 359, 359, 374, 374, 492, 492, 509, 518, 518, 535, 560, 565, 592, 592, 686, 687], "ζ = 1/2*": [105, 114, 121, 153, 160, 167, 175, 177, 179, 184, 187, 192, 196, 202, 207, 208, 208, 217, 242, 243, 244, 244, 250, 253, 256, 272, 282, 282, 289, 308, 339, 341, 363, 364, 367, 370, 487, 487, 501, 512, 526, 528, 573, 575, 577, 580, 692, 692], "ζ = 1": [115, 115, 145, 147, 151, 151, 173, 173, 176, 176, 192, 197, 198, 200, 216, 217, 217, 224, 226, 226, 230, 246, 247, 251, 260, 267, 267, 273, 303, 303, 343, 354, 368, 368, 371, 371, 482, 494, 494, 522, 522, 534, 560, 565, 585, 585, 689, 692]}, "(ζ, ζ, 0)": {"ζ = 0": [0, 0, 0, 167, 169, 169, 173, 173, 184, 187, 194, 199, 203, 204, 205, 205, 208, 220, 228, 228, 235, 235, 237, 259, 259, 277, 284, 284, 297, 301, 336, 341, 359, 359, 374, 374, 492, 492, 509, 518, 518, 535, 560, 565, 592, 592, 686, 687], "ζ = 1/4*": [84, 87, 134, 144, 163, 171, 176, 178, 179, 187, 188, 194, 198, 200, 200, 201, 205, 223, 225, 239, 247, 249, 252, 254, 265, 267, 282, 286, 292, 311, 337, 339, 356, 366, 369, 371, 485, 488, 509, 516, 521, 529, 568, 573, 578, 590, 689, 691], "ζ = 1/2": [128, 134, 146, 147, 156, 169, 171, 175, 186, 186, 186, 191, 197, 197, 199, 204, 220, 229, 232, 237, 248, 253, 253, 263, 270, 274, 275, 286, 299, 310, 338, 339, 352, 366, 368, 373, 477, 484, 515, 516, 518, 523, 563, 573, 580, 586, 691, 692]}, "(0, 0, ζ)": {"ζ = 0": [0, 0, 0, 167, 169, 169, 173, 173, 184, 187, 194, 199, 203, 204, 205, 205, 208, 220, 228, 228, 235, 235, 237, 259, 259, 277, 284, 284, 297, 301, 336, 341, 359, 359, 374, 374, 492, 492, 509, 518, 518, 535, 560, 565, 592, 592, 686, 687], "ζ = 1/2*": [67, 67, 102, 153, 165, 165, 172, 172, 190, 193, 194, 198, 198, 200, 205, 210, 214, 216, 216, 232, 232, 237, 243, 263, 263, 270, 281, 287, 294, 294, 339, 349, 364, 364, 373, 373, 493, 493, 496, 520, 520, 535, 562, 563, 589, 589, 688, 689], "ζ = 1": [115, 115, 145, 147, 151, 151, 173, 173, 176, 176, 192, 197, 198, 200, 216, 217, 217, 224, 226, 226, 230, 246, 247, 251, 260, 267, 267, 273, 303, 303, 343, 354, 368, 368, 371, 371, 482, 494, 494, 522, 522, 534, 560, 565, 585, 585, 689, 692]}}, "density_of_states": {"bin_width_cm-1": 40, "percent_of_modes": [0, 1, 3, 5, 18, 15, 13, 7, 5, 7, 0, 0, 8, 4, 8, 0, 0, 4]}, "mean_frequency_cm-1": 316, "mean_frequency_by_element_cm-1": {"Fe": 225, "B": 544, "P": 316}, "debye_temperature_of_the_mean_frequency_K": 607, "widest_gap_cm-1": 103, "branch_groups": [{"branches": 30, "range_cm-1": [0, 312], "kinetic_energy_percent": {"Fe": 93}}, {"branches": 6, "range_cm-1": [336, 374], "kinetic_energy_percent": {"P": 72, "Fe": 27}}, {"branches": 6, "range_cm-1": [477, 535], "kinetic_energy_percent": {"B": 94}}, {"branches": 4, "range_cm-1": [560, 592], "kinetic_energy_percent": {"B": 95}}, {"branches": 2, "range_cm-1": [686, 693], "kinetic_energy_percent": {"B": 98}}], "zero_point_energy_meV_per_atom": 58.9, "vibrational_free_energy_meV_per_atom": {"50 K": 59, "100 K": 58, "200 K": 49, "298 K": 32, "600 K": -57, "1000 K": -232}, "vibrational_entropy_J_per_K_mol_atoms": {"50 K": 0.6, "100 K": 4.0, "200 K": 12.7, "298 K": 20.1, "600 K": 35.6, "1000 K": 47.9}, "isochoric_heat_capacity_J_per_K_mol_atoms": {"50 K": 2.0, "100 K": 8.4, "200 K": 16.6, "298 K": 20.2, "600 K": 23.5, "1000 K": 24.4}, "isochoric_specific_heat_at_298_K_J_per_g_K": 0.487, "mean_on_site_force_constant_N_per_m": {"Fe": 186, "B": 195, "P": 193}, "rms_displacement_along_one_axis_at_298_K_Å": {"Fe": 0.063, "B": 0.067, "P": 0.062}, "rms_displacement_along_one_axis_at_0_K_Å": {"Fe": 0.039, "B": 0.056, "P": 0.044}, "rms_displacement_by_axis_at_298_K_Å": {"Fe": {"c": 0.063, "perpendicular to c": 0.063}, "B": {"c": 0.071, "perpendicular to c": 0.065}, "P": {"c": 0.062, "perpendicular to c": 0.063}}}, "ground_state": {"method": "r²SCAN", "program": "dft", "energy_above_hull_meV_per_atom": 0, "magnetic_order": "ferromagnetic"}, "notes_on_the_results": {"notes": ["The zone's boundary is listed only where a wave doubles the cell. The softest mode there has 90% of its kinetic energy on Fe. Fe moves furthest.", "The forces are those of its calculated ferromagnetic order at 0 K."]}, "run_times": {"this_property": ["r²SCAN single point, 36 runs (spin-polarised): from 18 s (16 atoms, 600 k-points) to 6.7 min (32 atoms, 300 k-points) on 16 vCPUs, summing to 1.9 h.", "phonopy, phonon spectrum and thermal properties from given force constants (16 atoms): 3 s on 4 vCPUs (AMD EPYC).", "phonopy, phonon density of states from given force constants (16 atoms): 2 s on 4 vCPUs (AMD EPYC).", "phonopy, phonon dispersion from given force constants (16 atoms): 2 s on 4 vCPUs (AMD EPYC).", "Together these used 30 vCPU-hours."]}}